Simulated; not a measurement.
{"formula": "K2PtCl6", "space_group": "Fm-3m", "property": "point defect", "of": {"defect": "F on Cl's site"}, "method": {"name": "DD-RSH-CAM supercell at one k-point, with the atoms held where r²SCAN+rVV10 left them after a search in PBEsol, and corrected for its size", "program": "VASP 6.6.1, with our DFT code for the band gap and the permittivities, and pydefect 0.10.1 for the correction"}, "notes": ["Charges from +2 to −2 were calculated, in a supercell of 54 atoms whose images lie 11.8 Å apart. There, at one mean-value k-point, away from Γ, VASP relaxed 16 defect structures with PBEsol, and then, with r²SCAN+rVV10, the best at each charge that the defect held. A relaxation stops, often at its first step in the second functional, once it is predicted to gain under 4 meV more in the first or 8 meV in the second, and that gain is counted. One that runs out of steps may have up to 50 meV left. The size correction (after Kumagai and Oba) uses a static permittivity of 6.7.", "An electron that might trap itself beside it wasn't sought. Only the nearest neighbours are listed, so longer bonds may be left out.", "The remaining notes are on the crystal's structure and ground state.", "In our tests on compounds of Rh, Ir, Pd, Pt or Au with oxygen or a halogen, the gap in r²SCAN+rVV10 was typically 30 to 50% narrower than HSE06's, which may itself be too wide.", "With spin–orbit coupling a gap in r²SCAN+rVV10 is usually too narrow, so it needn't be nearer the real one than the gap without."], "caution": "Some of these results are doubtful; see the notes after them.", "structure": {"cell": {"a": 9.661}, "sites": [["K", "8c", 0.25, 0.25, 0.25], ["Pt", "4a", 0, 0, 0], ["Cl", "24e", 0.2407, 0, 0]], "relaxed_in": "r²SCAN+rVV10", "starting_structure": "a measured one from the Crystallography Open Database"}, "values": {"host_band_gap_eV": 4.72, "stable_charges": null, "transition_levels": [{"charges": "+1/0", "above_valence_band_eV": null, "below_conduction_band_eV": null}]}, "ground_state": {"method": "r²SCAN+rVV10", "program": "our DFT code", "energy_above_hull_meV_per_atom": 0, "magnetic_order": "none"}, "notes_on_the_results": {"notes": ["VASP then ran DD-RSH-CAM on two of the defect's structures and on the perfect cell, with the atoms held. Those are the states that were stable in r²SCAN or might become so, and the hybrid hasn't tested any other charge. The valence-band top is the perfect cell's highest level, moved by r²SCAN's step from its k-point to the true top, and the gap of 4.7 eV is DD-RSH-CAM's by our DFT code. These values leave out spin–orbit coupling, which narrows the ground state's gap by 0.13 eV. DD-RSH-CAM's share of exact exchange falls from 100% at short range to 30% at long range, which is the inverse of the crystal's electronic permittivity, and is half way between at 0.4 Å. Where a band edge is made of d levels whose shell isn't full, DD-RSH-CAM's gap can be far too wide: by 1 to 3 eV in the monoxides from MnO to NiO (Liu et al., 2020, J. Phys.: Condens. Matter 32, 015502). In our tests it is 0.7 eV too wide in TiO₂, whose shell is empty, and in LiCoO₂, whose cobalt has no moment, it is 6.5 eV where HSE06 gives 4.2.", "The study in r²SCAN has these doubts. A hole traps itself beside it by 0.35 eV, and in the perfect crystal by perhaps 0.23 eV, so the defect hardly binds it, and the energy and levels at a charge of +1 aren't counted. The hybrid ran only on its structures, so a level beside a charge of +1 isn't settled here either.", "As the Fermi level rises through the gap, the defect's charge seems to go from +1 to 0. (+1/0) isn't settled, and came out 0.35 eV above the valence-band top and 4.37 eV below the conduction-band bottom. No negative state was found to be stable in the gap.", "Counting from the valence-band top, the study from r²SCAN+rVV10's energies, in HSE06's gap of 3.1 eV, has (+1/0) at 0.35 eV. That puts (+1/0) 2.71 eV below HSE06's conduction-band bottom. That study's energy at a charge of +1 isn't plain r²SCAN's, whose self-interaction tends to spread a carrier. The trapped hole's energy is taken from its orbital, as calculated in the same structure without that carrier. Not all of that study's levels are settled.", "At a charge of 0, it has 1 Pt at 2.01 Å and 1 K at 2.89 Å, where Cl had 1 Pt at 2.33 Å, and lies 0.5 Å off the site. At a charge of +1, with one unpaired electron and 53% of the atoms' spin on one Pt and one Cl, it has 1 Pt at 1.97 Å, where Cl had 1 Pt at 2.33 Å, and lies 0.6 Å off the site.", "At a charge of 0, DD-RSH-CAM leaves a force of 1.1 eV/Å, net of any in the perfect cell, on an atom, so that state might gain up to some tenths of an eV by relaxing. With self-interaction taken out, the study in r²SCAN traps a hole 0.35 eV from the valence-band top, at a charge of +1. Methods can differ by half an eV or more on such a carrier, even on one structure.", "The remaining notes are on the crystal's structure and ground state.", "An estimate puts this formula's other structure higher. It rests on a stored DFT result in our DFT code's r²SCAN, shifted by a fit to the scale of our DFT code's r²SCAN+rVV10. Only the shift depends on a structure that a learned potential relaxed."], "on_the_method": {"known_error": "This sort of defect wasn't checked systematically, but donors' levels deeper than 0.1 eV were 0.4 eV from measured ones on average, and anion vacancies' 0.2 eV."}}, "run_times": {"this_property": ["Our DFT code, r²SCAN DFPT permittivity and Born charges with their ground state (9 atoms, 4×4×4 k-mesh, further k-points of its own for the field's response): 17 s on 4 vCPUs (AMD EPYC).", "Our DFT code, RPA@r²SCAN dielectric matrix at one q-point with its ground state (9 atoms, 4 k-points, 941 empty bands, 150 eV screening cutoff): 30 s on 16 vCPUs (Intel Xeon).", "Our DFT code, DD-RSH-CAM single point (9 atoms, 4×4×4 k-mesh): 22 s on 16 vCPUs (Intel Xeon).", "Our DFT code, r²SCAN single point, 2 runs (9 atoms): 4 s (4×4×4 k-mesh) and 6 s (6×6×6 k-mesh) on 4 vCPUs (AMD EPYC).", "Our DFT code, r²SCAN single point with band energies, 2 runs (9 atoms, 4×4×4 k-mesh): 5 s (bands at 20 k-points) and 6 s (bands at 3 k-points) on 4 vCPUs (AMD EPYC).", "Our DFT code, HSE06 single point (9 atoms, 4×4×4 k-mesh): 14 s on 16 vCPUs (Intel Xeon).", "Our DFT code, r²SCAN single point with band energies (9 atoms, 5×5×5 k-mesh, bands at 4 k-points): 5 s on 4 vCPUs (Intel Xeon).", "Our DFT code, r²SCAN DFPT Γ-point phonons, permittivity and Born charges with their ground state (9 atoms, 4×4×4 k-mesh, further k-points of its own for the field's response): 19 s on 16 vCPUs (Intel Xeon).", "pydefect, finite-size charge corrections, 18 runs: 2 to 4 s each on 4 vCPUs, summing to 52 s.", "Its runs, timed or not, include those on the perfect crystal, and the semilocal search for the defect's structures."]}}